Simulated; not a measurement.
{"formula": "Y2CuGe", "space_group": "P2_1/m", "property": "plasma frequency and Fermi velocity", "method": {"name": "r²SCAN", "program": "The DFT code and BoltzTraP2 26.3.1", "known_error": "In our tests on 28 metals, its plasma frequencies missed the measured ones by 13% in the median and were mostly too high, most of all in the magnets Fe and FeSn, at 1.7 and 2.6 times the measured."}, "notes": ["BoltzTraP2 interpolated the bands from 852 irreducible k-points. The sums over the Fermi surface are at 300 K, without spin–orbit coupling. The plasma frequency is Drude's, unscreened. All electrons are taken to have one mean free path λ, which isn't calculated. Correlations that make electrons heavier are left out.", "These are the figures of the magnetic order that is given, and can change much with that order.", "The remaining notes are on the crystal's structure and ground state.", "r²SCAN can give a metal moments that are too large, or that the real one lacks, and can choose the wrong order."], "values": {"plasma_frequency_eV": 2.23, "rms_fermi_velocity_1e5_m_per_s": 2.94, "resistivity_times_mean_free_path_1e-16_ohm_m2": 32.2, "lowest_plasma_frequency_eV": 1.96, "highest_plasma_frequency_eV": 2.44, "resistivity_times_mean_free_path_along_best_axis_1e-16_ohm_m2": 28.3, "resistivity_times_mean_free_path_along_worst_axis_1e-16_ohm_m2": 42.4, "spin_polarisation_of_current_percent": 42}, "structure": {"cell": {"a": 5.883, "b": 4.154, "c": 7.767, "beta": 109.48}, "sites": [["Y", "2e", 0.2062, 0.25, 0.4152], ["Y", "2e", 0.2147, 0.25, 0.9387], ["Cu", "2e", 0.628, 0.25, 0.7797], ["Ge", "2e", 0.6506, 0.25, 0.2906]], "relaxed_in": "r²SCAN", "starting_structure": "a calculated one from the Alexandria database"}, "ground_state": {"method": "r²SCAN", "program": "dft", "energy_above_hull_meV_per_atom": 39, "magnetic_order": "ferromagnetic", "kind_of_order_is_decided_in_this_method": false}, "notes_on_the_results": {"notes": ["The plasma frequency is 2.44 eV at 2° from c, 2.28 along b and 1.96 at 2° from the normal to the bc plane, with a root mean square of 2.23.", "The resistivity times λ is 28.3 × 10⁻¹⁶ Ω m² at 6° from c, 29.1 along b and 42.4 at 6° from the normal to the bc plane, with a harmonic mean of 32.2.", "The mean plasma frequency is 1.88 eV for the majority spin and 1.20 eV for the minority spin, which add in squares. In these sums the two spins have 0.36 and 0.13 states per eV and atom, with root-mean-square velocities of 2.89 and 3.08 × 10⁵ m/s. With one relaxation time, the current's spin polarisation is 42%, in favour of the majority spin."]}, "run_times": {"this_property": ["r²SCAN single point with band energies, 6 runs (8 atoms, 490 k-points, spin-polarised): from 22 s (bands at 426 k-points) to 64 s (bands at 326 k-points) on 16 vCPUs, summing to 4.8 min.", "BoltzTraP2, band interpolation and Boltzmann transport, 3 runs (8 atoms): from 6 s (13 bands, 124 irreducible k-points) to 9 s (13 bands, 852 irreducible k-points) on 4 vCPUs (AMD EPYC), summing to 22 s.", "Together these used 79 vCPU-minutes."]}}